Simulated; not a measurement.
{"formula": "FrSbO3", "space_group": "R-3", "property": "band gap under pressure", "method": {"name": "r²SCAN+rVV10, from cells of slightly less and more volume with the shape and atoms relaxed, at 0 K", "program": "dft", "known_error": "In our tests of r²SCAN on nine mostly stiff crystals without moments, the gap's dE/d ln V was on average 1.0 eV from the measured one and its dE/dP 7 meV per GPa, though a soft crystal's error per GPa can be many times that."}, "notes": ["Its molecules, chains or layers are only weakly bound to one another, so the modulus, and any slope per GPa, is rough.", "The slopes leave out spin–orbit coupling, which can change them.", "The remaining notes are on the crystal's structure and ground state.", "Nearly all the compounds of Fr from which the hull is built are copies of like elements' compounds, so a missing competing phase is likelier than usual.", "The gap in r²SCAN+rVV10 is typically 20 to 30% too narrow, by our tests."], "values": {"gap_slope_with_pressure_meV_per_GPa": 175, "gap_slope_with_log_volume_eV": -2.16, "least_direct_gap_slope_with_log_volume_eV": -1.93, "hydrostatic_bulk_modulus_GPa": 12.4}, "structure": {"cell": {"a": 5.394, "c": 25.572}, "sites": [["Fr", "6c", 0, 0, 0.1152], ["Sb", "6c", 0, 0, 0.3334], ["O", "18f", 0.0002, 0.3996, 0.9555]], "relaxed_in": "r²SCAN+rVV10", "starting_structure": "a guess, made by putting other elements into another crystal's structure, with its cell estimated from like compounds, by learned potentials and a fit to DFT's volumes"}, "ground_state": {"method": "r²SCAN+rVV10", "program": "dft", "energy_above_hull_meV_per_atom": 0, "band_gap_eV": 3.17, "band_gap_with_spin_orbit_eV": 3.14, "magnetic_order": "none"}, "notes_on_the_results": {"notes": ["With 2% less and more volume (steps of 0.02 in ln V), and the shape and atoms relaxed, the pressure changes by +0.26 and −0.23 GPa, which is a bulk modulus of 12.4 GPa. Each 1% of volume changes a by −0.02% and c by 1.03%.", "The r²SCAN+rVV10 gap changes by +42 meV when squeezed and by −44 meV when stretched, so dE/d ln V is −2.16 eV and dE/dP is 174.5 meV per GPa.", "The least direct gap changes by +38 meV when squeezed and by −39 meV when stretched, so its dE/d ln V is −1.93 eV and its dE/dP is 155.6 meV per GPa."]}, "run_times": {"this_property": ["r²SCAN+rVV10 relaxation in a fixed cell, 5 runs (10 atoms, 196 k-points): from 15 s (1 step) to 48 s (5 steps) on 16 vCPUs, summing to 2.1 min.", "r²SCAN+rVV10 single point with band energies, 3 runs (10 atoms, 49 k-points, bands at 37 k-points): 12 to 13 s each on 4 vCPUs (AMD EPYC), summing to 38 s.", "Together these used 36 vCPU-minutes."]}}